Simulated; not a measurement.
{"formula": "RbTmO2", "space_group": "R-3m", "property": "electric field gradients and quadrupole couplings", "method": {"name": "r²SCAN", "program": "our DFT code", "known_error": "In our tests on 74 crystals, 83 quadrupole couplings of various elements lay typically 10% from the measured ones, and within 25% four times in five, though small ones can be far off."}, "notes": ["The gradients are for atoms at rest. Vzz is the tensor's principal value of largest size. A coupling is the size of eQVzz/h, for the isotope's tabulated quadrupole moment Q (Stone, IAEA, INDC(NDS)-0833, 2021).", "Any hyperfine field from the 4f moments of Tm is left out.", "The remaining notes are on the crystal's structure and ground state.", "Tm is calculated as trivalent, with its 4f electrons held in the core, so their moment and levels are left out. Its PAW file is pslibrary's, regenerated with an added f projector that was set by agreement with VASP.", "Tm's empty 4f level may really lie below the conduction band, and narrow the gap.", "The gap in r²SCAN is usually too narrow, unless a real 4f level lies inside it."], "values": {"sites": {"Rb": {"Vzz_1e21_V_per_m2": -14.1, "asymmetry": 0.0, "Vzz_axis": "along c", "isotope": "87Rb", "quadrupole_coupling_size_MHz": 45.4, "highest_NQR_line_MHz": 22.7}, "Tm": {"Vzz_1e21_V_per_m2": null}, "O": {"Vzz_1e21_V_per_m2": 0.055, "asymmetry": 0.0, "isotope": "17O", "quadrupole_coupling_size_MHz": 0.034, "highest_NQR_line_MHz": 0.01}}}, "structure": {"cell": {"a": 3.413, "c": 19.455}, "sites": [["Rb", "3a", 0, 0, 0], ["Tm", "3b", 0, 0, 0.5], ["O", "6c", 0, 0, 0.2244]], "relaxed_in": "r²SCAN", "starting_structure": "a measured one from the Crystallography Open Database"}, "ground_state": {"method": "r²SCAN", "program": "our DFT code", "energy_above_hull_meV_per_atom": 0, "magnetic_order_without_4f_moments": "none"}, "notes_on_the_results": {"notes": ["In 10²¹ V/m², Vzz comes out as +19.7 (asymmetry 0.00) at Tm. That isn't given as a value, since the 4f electrons are frozen as a round shell, which leaves out their own gradient."]}, "run_times": {"this_property": ["Our DFT code, r²SCAN single point with electric field gradients (4 atoms, 722 k-points): 4 s on 4 vCPUs (AMD EPYC)."]}}